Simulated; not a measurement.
{"formula": "C14H14Fe2O8Se", "space_group": "P-1", "property": "orbital make-up of the electronic states", "method": {"name": "r²SCAN+rVV10, with Löwdin's projections of the states", "program": "our DFT code", "known_error": "In our tests on 61 crystals, our DFT code and VASP agreed within 0.05 eV on a centre and 1 point on a share nine times in ten, but another choice of orbitals often changes a share by 10 to 60% of itself, and typically moves a centre by 0.1 eV, or by 0.3 for an early metal's d and 0.7 for a metal's p."}, "notes": ["Our DFT code projects the states on free atoms' orbitals, made orthogonal by Löwdin's method, and our own script averages over energy, so counts and shares are approximate.", "A shell's centre is the mean energy of the middle 80% of its filled states, over all its element's atoms, and its marks are the means around their 10% and 90% points. Its count includes its share of the bonds, so a formally empty shell has one too.", "What a shell has below the lowest energy that is counted, as in the 2s bands of N, O and F, is left out, so its count can be short.", "Energies are from the valence-band top, and states are counted down to −12 eV. A shell may have gaps between its marks, so its centre is a mean and needn't be a level. Weight in a distant band can pull a mark far out, and the centre too.", "The shares of the highest filled and the lowest empty state are means over any states that are degenerate with them. Those within 0.3 eV can differ, since a flatter band nearby can outweigh that state.", "The rest of the states lies in shells that aren't named, such as most elements' outer s, or in no orbital, as between the atoms. Most metals' empty p shells aren't projected on, so their neighbours' counts and shares take in part of that weight.", "These states are calculated without spin–orbit coupling, which would split Se 4p.", "The remaining notes are on the crystal's structure and ground state.", "In a crystal of molecules, the gap in r²SCAN+rVV10 was typically 35 to 45% narrower than by G₀W₀ in our tests."], "structure": {"cell": {"a": 8.291, "b": 8.322, "c": 13.994, "alpha": 93.86, "beta": 104.89, "gamma": 115.32}, "sites": [["Fe", "2i", 0.0207, 0.3423, 0.2574], ["Fe", "2i", 0.2184, 0.581, 0.8583], ["H", "2i", 0.0394, 0.558, 0.4141], ["H", "2i", 0.0699, 0.3031, 0.5201], ["H", "2i", 0.1335, 0.8419, 0.2], ["H", "2i", 0.183, 0.9, 0.466], ["H", "2i", 0.2102, 0.1915, 0.5445], ["H", "2i", 0.2808, 0.0367, 0.3838], ["H", "2i", 0.3133, 0.4297, 0.5855], ["H", "2i", 0.2951, 0.2358, 0.8196], ["H", "2i", 0.3576, 0.8498, 0.2323], ["H", "2i", 0.354, 0.1702, 0.7164], ["H", "2i", 0.3808, 0.7365, 0.4824], ["H", "2i", 0.4364, 0.682, 0.3752], ["H", "2i", 0.4494, 0.4039, 0.7683], ["H", "2i", 0.5028, 0.9098, 0.423], ["C", "2i", 0.0123, 0.8485, 0.8271], ["C", "2i", 0.0425, 0.5707, 0.3371], ["C", "2i", 0.1461, 0.7766, 0.686], ["C", "2i", 0.1574, 0.2725, 0.6766], ["C", "2i", 0.1743, 0.9044, 0.3868], ["C", "2i", 0.1884, 0.3018, 0.5753], ["C", "2i", 0.2077, 0.7526, 0.3412], ["C", "2i", 0.2145, 0.775, 0.2347], ["C", "2i", 0.2251, 0.3547, 0.3402], ["C", "2i", 0.2695, 0.4427, 0.9399], ["C", "2i", 0.2817, 0.7551, 0.9577], ["C", "2i", 0.3253, 0.2722, 0.7507], ["C", "2i", 0.3923, 0.7705, 0.4096], ["C", "2i", 0.4308, 0.7091, 0.8315], ["O", "2i", 0.0015, 0.1072, 0.6693], ["O", "2i", 0.0308, 0.9706, 0.8801], ["O", "2i", 0.1296, 0.4226, 0.718], ["O", "2i", 0.2534, 0.8461, 0.6443], ["O", "2i", 0.302, 0.3624, 0.9988], ["O", "2i", 0.3273, 0.8704, 0.0243], ["O", "2i", 0.3553, 0.3514, 0.393], ["O", "2i", 0.4344, 0.2131, 0.1884], ["Se", "2i", 0.1032, 0.5356, 0.1455]], "relaxed_in": "r²SCAN+rVV10", "starting_structure": "a measured one from the Crystallography Open Database"}, "values": {"filled_shells": {"Fe 3d": {"electrons_per_atom": 6.9, "centre_eV": -1.78, "lower_mark_eV": -5.9, "upper_mark_eV": -0.4}, "H 1s": {"electrons_per_atom": 0.6, "centre_eV": -5.16, "lower_mark_eV": -8.7, "upper_mark_eV": -2.9}, "C 2p": {"electrons_per_atom": 2.5, "centre_eV": -5.37, "lower_mark_eV": -8.0, "upper_mark_eV": -2.2}, "O 2p": {"electrons_per_atom": 4.4, "centre_eV": -5.89, "lower_mark_eV": -8.9, "upper_mark_eV": -1.9}, "Se 4p": {"electrons_per_atom": 4.1, "centre_eV": -2.33, "lower_mark_eV": -5.4, "upper_mark_eV": -0.6}}, "shares_within_0.3_eV_of_the_valence_band_top_percent": {"Fe 3d": 54, "C 2p": 14, "O 2p": 14, "Se 4p": 2, "H 1s": 1, "the rest": 14}, "shares_within_0.3_eV_of_the_conduction_band_bottom_percent": {"Fe 3d": 47, "C 2p": 20, "O 2p": 11, "Se 4p": 3, "H 1s": 1, "the rest": 17}, "shares_of_the_highest_filled_state_percent": {"Fe 3d": 55, "C 2p": 14, "O 2p": 14, "Se 4p": 3, "H 1s": 1, "the rest": 14}, "shares_of_the_lowest_empty_state_percent": {"Fe 3d": 47, "C 2p": 20, "O 2p": 11, "Se 4p": 3, "H 1s": 1, "the rest": 17}}, "ground_state": {"method": "r²SCAN+rVV10", "program": "our DFT code", "energy_above_hull_meV_per_atom": 278, "magnetic_order": "none"}, "run_times": {"this_property": ["Our DFT code, r²SCAN+rVV10 single point with density of states (78 atoms, 48 k-points, 320-point k-mesh for the density of states): 9.0 min on 16 vCPUs (AMD EPYC)."]}}